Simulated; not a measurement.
{"title": "XeF₂ breaking its Xe–F bond, on bare Ag(111)", "sort": "an etchant's dissociation", "process": "chemical etching, by neutral molecules or atoms in a vacuum, with no ions, light or solvent", "equation": "the surface + XeF₂(g) → F (on 3 Ag) + XeF (on 2 Ag)", "notation": "A star marks an atom that is bound to the rest of the solid, a dot a dangling bond, and (g) one molecule or atom in the gas.", "surface": "bare Ag(111).", "molecules": ["XeF₂, xenon difluoride"], "series": [{"series": "A molecule breaks one of its bonds on a bare surface (the surface: bare Ag(111))", "what_changes": "the etchant", "here": "XeF₂"}, {"series": "A molecule breaks one of its bonds on a bare surface (the etchant: XeF₂)", "what_changes": "the surface and its site", "here": "bare Ag(111)"}], "method": {"slab": "The slab was cut from the bulk crystal, with 4 atomic layers. The lowest 2 are held at the bulk's places. For this record DFT relaxed all but the 32 held atoms of the slab's 64 (Ag₆₄), in a periodic cell of 11.53 by 11.53 Å at 120° (1.15 nm²) that is 27.5 Å high.", "dft": "Plane-wave PAW DFT, with a cutoff of 570 eV (around which the plane waves fade out), a 4×4 mesh of k-points shifted from Γ by 0.5 and 0.5 of a step, Gaussian smearing of 0.2 eV and a dipole correction. Each gas is one molecule in a box, at the same cutoff. Structures were converged on r²SCAN+rVV10's own forces, to 0.03 eV/Å unless a doubt says otherwise, by our optimiser, in which a learned potential only chooses the next point. Each energy is then a single point with a search for lower electronic states, magnetic ones included. The values in rev-vdW-DF2 and RPBE are such single points on r²SCAN+rVV10's structures, and not those methods' own minima or saddles. RPBE has no dispersion term, so can put a state that dispersion binds, as it does a large adsorbed molecule, far too high. The values on a finer k-mesh are single points on the same structures.", "search": "Paths were searched with the potential PET-MAD (PET-MAD-S 1.6, learned from r²SCAN without spin), with D3(BJ) added. From 1 choice of reacting atoms it relaxed 80 poses with the bonds half made, tried to climb from 15 of them to saddles, and drove the bonds from 10 other starts, and found 10 paths, repeats included. One of the lowest paths was then tried in DFT. A lower path, or another reaction altogether, may exist. Any barrier between the gas and the path's start wasn't searched for in DFT. Beside those counts, a second search from 27 new starts, with another learned potential, offered DFT two further paths. The lowest product was sought from poses of the whole gas, and then by 420 relaxations in another learned potential, with the fragments set down at random sites or as in like cases' products. DFT relaxed 4 of the forms that those searches gave. The times that are listed leave out those searches' runs on the potentials.", "zero_point_terms": "They are harmonic, from the vibrations of 4 atoms at and around the reacting bonds, with all the others held."}, "known_errors": ["This sort of step hasn't been checked against measurements. Where 17 saddles from the same search were set against experiments, mostly for small molecules on silicon and metals, r²SCAN+rVV10's energy from the gas was off by 0.38 eV on average (70% of their mean size), and too low in 16. In a related check of 14 measured bonds of H, O, Cl and I atoms to metals, r²SCAN+rVV10 overbound by a mean 12% (28% in the four with a halogen), where RPBE erred by 5%.", "In a random 44 steps with a whole barrier, a harder search from another seed moved that by a mean 0.04 eV (3%), and lowered no highest saddle by over 0.05 eV, but in two it found only a barrier 0.3 or 0.5 eV (5 or 48%) higher. Of eight with a partial or stray path, it lowered one by 1.05 eV (75% of those barriers' mean). Of 11 with no barrier, it gave a saddle in one. ", "Energies are electronic ones, extrapolated to no smearing, with no zero-point, thermal or entropy terms and no spin–orbit coupling. They hold for this slab and coverage, and the slab's size wasn't varied for this case."], "reacting_bonds": {"mechanism_searched": "One Xe–F bond parts. The halves were drawn towards open atoms of the surface, but are free to end anywhere, or to part further.", "site_and_mechanism": "with only F drawn to Ag", "bonds_to_break": ["F66–Xe65"], "pairs_that_the_search_drew_together": ["Ag49–F66"]}, "outcome": "No barrier was found along this path. DFT followed it downhill to the reacted state. It starts 0.14 eV below the reactants apart, with the gas's nearest atom 3.7 Å from one of the surface's. The lowest product found with no other bond of the gas parted is another form of F (on 3 Ag) + XeF (on 2 Ag).", "values": [{"quantity": "barrier from the path's start to its end", "definition": "No saddle was found, in r²SCAN+rVV10. The other methods didn't test that.", "eV": {"r²SCAN+rVV10": 0.0}}, {"quantity": "reaction energy", "definition": "The energy of the path's end less that of the reactants apart. It's negative where the step releases energy. The product is the minimum in which this path ends, and may not be the lowest.", "eV": {"r²SCAN+rVV10": -1.93, "rev-vdW-DF2": -1.44, "RPBE": -0.86, "r²SCAN+rVV10 on a finer k-mesh": -1.87}, "agreement": "The slab's 2 methods with dispersion agree on the sign, and span 0.49 eV, or 25% of r²SCAN+rVV10's value. RPBE, without dispersion, has the same sign as r²SCAN+rVV10.", "zero_point_term_to_add_eV": {"r²SCAN+rVV10": -0.02}}, {"quantity": "reaction energy to the lowest product found", "definition": "The energy of the same bond's splitting, to the lowest product of a separate search over sites and conformers, which a learned potential proposed and DFT relaxed. No path to that product was calculated. This case's series take this value. In it Xe65 is bonded to F67, Ag55 and Ag59; F66 is bonded to Ag54, Ag50 and Ag49.", "eV": {"r²SCAN+rVV10": -1.98, "rev-vdW-DF2": -1.48, "RPBE": -0.88, "r²SCAN+rVV10 on a finer k-mesh": -1.93}, "agreement": "The slab's 2 methods with dispersion agree on the sign, and span 0.50 eV, or 25% of r²SCAN+rVV10's value. RPBE, without dispersion, has the same sign as r²SCAN+rVV10."}], "states": {"about": "All of these are r²SCAN+rVV10's, unless a key names another method. An atom's number is its place in the cell, and a bonded neighbour is any atom within about 1.3 times the sum of the covalent radii, which at a saddle can be a mere contact. Energies count from the surface before the step, with any arriving gas far away. Where a molecule has no bound empty level, its LUMO is a state of its box. A d band's centre is taken from 10 eV below the Fermi level to 5 eV above. The dipole is the whole cell's, and is positive where its positive end is on top.", "in_order": [{"state": "the surface before the step", "is": "a minimum", "bonded_neighbours_Å": {"Ag49": "9 Ag at 2.88 to 2.88"}, "bader_charges_e": {"Ag49": -0.02}, "work_function_eV": 4.51, "d_band_centres_from_the_fermi_level_eV": {"Ag49": -4.42}, "dipole_e_Å": 0.0}, {"state": "the arriving gas", "is": "a molecule of XeF₂", "lengths_Å": {"F66–Xe65": 1.99}, "bonded_neighbours_Å": {"Xe65": "F66 1.99, F67 1.99", "F66": "Xe65 1.99"}, "bader_charges_e": {"Xe65": 1.21, "F66": -0.6}, "homo_lumo_gap_eV": {"r²SCAN+rVV10": 4.71}}, {"state": "the path's start", "is": "no minimum, but the point from which DFT's free relaxation began, as the potential's search placed it", "energy_eV": -0.14, "lengths_Å": {"F66–Xe65": 2.01, "Ag49–F66": 3.68}}, {"state": "the path's end", "is": "a minimum", "energy_eV": -1.93, "lengths_Å": {"F66–Xe65": 3.84, "Ag49–F66": 2.3}, "bonded_neighbours_Å": {"Ag49": "F66 2.30, 9 Ag at 2.85 to 3.01", "Xe65": "F67 2.27, Ag52 3.04, Ag53 3.19", "F66": "Ag61 2.29, Ag50 2.29, Ag49 2.30"}, "bader_charges_e": {"Ag49": 0.19, "Xe65": 0.33, "F66": -0.71, "sum over the atoms from the gas": -1.02}, "work_function_eV": 6.48, "dipole_e_Å": -1.24, "other_bonds_since_the_reactants": "Ag50–F66, Ag52–Xe65, Ag53–Xe65 and Ag61–F66 formed"}]}, "structures": {"about": "Positions in Å of the reacting groups and the atoms that hold them, with the vacuum along +z. The minima and saddles are r²SCAN+rVV10's. The slab is periodic in its plane, so two bonded atoms may be printed a cell apart.", "the path's start": "Ag49 -0.01 6.66 13.07; Ag50 -1.45 9.16 13.05; Ag52 1.43 4.17 13.04; Ag53 2.87 6.66 13.04; Ag61 -2.89 6.66 13.05; Xe65 -0.60 7.07 18.66; F66 -0.67 7.18 16.65; F67 -0.52 6.95 20.66", "the path's end": "Ag49 0.05 6.63 13.05; Ag50 -1.45 9.24 13.06; Ag52 1.44 4.14 13.05; Ag53 2.90 6.67 13.05; Ag61 -2.96 6.62 13.06; Xe65 1.63 5.54 15.75; F66 -1.46 7.49 14.55; F67 1.69 5.66 18.01"}, "run_times": ["search for the step's paths with the learned potential PET-MAD and D3(BJ) (67 atoms): 613 s on 16 vCPUs (AMD EPYC).", "starts for a second search with the learned potential PET-MAD and D3(BJ) (67 atoms): 338 s on 8 vCPUs (AMD EPYC).", "searches for saddles and their ends with a learned potential, and not DFT (67 atoms): 40 s on one shared H100.", "single points on a second search's paths with the learned potential PET-MAD and D3(BJ) (67 atoms): 51 s on 4 vCPUs (AMD EPYC).", "r²SCAN+rVV10 relaxation, with the learned potential PET-MAD choosing the steps, 5 runs (64 to 67 atoms): 145 to 1,398 s each on 32 vCPUs (AMD EPYC 9755, Intel Xeon, Intel Xeon 6975P-C).", "r²SCAN+rVV10 single point, with a search for lower electronic states, 8 runs (64 to 67 atoms): 1,054 to 1,906 s each on 32 vCPUs (AMD EPYC 9755, Intel Xeon, Intel Xeon 6975P-C).", "r²SCAN+rVV10 relaxation of a molecule in the DFT code, with the learned potential PET-MAD choosing the steps (3 atoms): 23 s on 8 vCPUs (AMD EPYC).", "r²SCAN+rVV10 single point of a molecule in the DFT code, with a search for lower electronic states, 2 runs (3 atoms): 21 to 40 s each on 8 vCPUs (AMD EPYC, Intel Xeon).", "r²SCAN+rVV10 search for saddles and their ends in the DFT code, with the learned potential PET-MAD choosing the steps (67 atoms): 3,183 s on 32 vCPUs (Intel Xeon).", "rev-vdW-DF2 single point, with a search for lower electronic states, 3 runs (64 to 67 atoms): 366 to 529 s each on 32 vCPUs (AMD EPYC, AMD EPYC 9755).", "RPBE single point, with a search for lower electronic states, 3 runs (64 to 67 atoms): 384 to 569 s each on 32 vCPUs (AMD EPYC 9755, Intel Xeon, Intel Xeon 6975P-C).", "r²SCAN+rVV10 single point, with a search for lower electronic states, 2 runs (67 atoms): 1,693 to 2,124 s each on 60 vCPUs (AMD EPYC, Intel Xeon).", "rev-vdW-DF2 single point of a molecule in the DFT code, with a search for lower electronic states (3 atoms): 26 s on 8 vCPUs (Intel Xeon).", "RPBE single point of a molecule in the DFT code, with a search for lower electronic states (3 atoms): 15 s on 8 vCPUs (Intel Xeon).", "r²SCAN+rVV10 force constants by finite differences in the DFT code, 2 runs (64 to 67 atoms): 327 to 1,222 s each on 32 vCPUs (Intel Xeon).", "r²SCAN+rVV10 force constants by finite differences in the DFT code (3 atoms): 111 s on 8 vCPUs (Intel Xeon)."]}